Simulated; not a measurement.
{"material": "amorphous SiO₂/largely crystalline HfO₂ with an oxide layer of 75% Sn and 25% Ge", "family": "dipole layers between amorphous silica and largely crystalline hafnia", "design": {"dopant": "Sn", "codopant": "Ge", "share": 25}, "added_cations_1e14_per_cm2": {"Ge": 1.81, "Sn": 5.44}, "method": "Learned potentials made this structure. NEP89 quenched the two films, and PET-MAD relaxed them, and then, with every mass set to 25 u, melted the middle of the stack at 5000 K, held it at 3200 K for 4.5 ps, cooled it to 1400 K in 9 ps and then to 100 K, and relaxed it. r²SCAN at 500 eV (PAW, Γ point, dipole correction) then relaxed it for up to 12 steps, towards 0.12 eV/Å. Atoms tagged 0 stayed where the potentials put them, and those tagged 2 moved as one body. The undoped stacks' and crystalline oxides' values were calculated beforehand in the DFT code, with the same PAW files. A threshold shift is the vacuum step of a blank, which is the same stack with a layer of HfO₂, less this stack's.", "check_against_measurements": "This method missed its check: for six elements, differences between mean shifts were 0.32 V off, where 0.25 was allowed and predicting no change gives 0.44. That supports a large change's direction, and not its size. The other quantities are unchecked. No measured shift was compared for Ge. No measured shift was compared for Sn.", "limits": "There is no silicon channel, gate metal or fixed charge, and the layer was put at the interface by hand. The potentials have no explicit long-range electrostatics. PET-MAD's energies favour large dipoles more than r²SCAN's do, so it probably exaggerates differences between layers. The slab's free faces can set its gap. The melt's height is fixed by an assumed volume for each oxide, which the added thickness mostly repeats.", "note": "This is one small glass. Its step scatters from glass to glass by 0.6 to 1.2 V, depending on the layer, so only the mean of many is a prediction. A state's shares are as the DFT code divides it among the atoms, and another division would give other shares.", "zero_of_the_shifts": "The blank only adds HfO₂ to HfO₂, which should shift nothing, yet its vacuum step lies 0.26 ± 0.05 V from that of the stack with no layer, for an unknown cause. So the zero of these shifts is unsure by about that much, and those from the blank were mostly more negative than the measured ones.", "threshold_shift_of_all_cells_V": {"mean": 0.03, "standard_error": 0.074, "cells": 123, "mean_from_the_stack_with_no_layer": 0.295}, "r2SCAN": {"vacuum_step_hafnia_less_silica_eV": -1.599, "slab_gap_eV": 3.179, "highest_filled_state_shares": {"O": 0.95, "Si": 0.0, "Hf": 0.04, "Sn": 0.01, "Ge": 0.0}, "lowest_empty_state_shares": {"O": 0.6, "Si": 0.03, "Hf": 0.07, "Sn": 0.29, "Ge": 0.01}, "threshold_shift_V": 0.683, "largest_force_left_eV_per_angstrom": 0.606, "dopants": {"Ge": {"effective_coordination_number": 4.44, "oxygen_bond_angstrom": 1.784, "share_of_its_oxygens_on_Si": 0.33, "share_of_its_oxygens_on_Hf": 0.67}, "Sn": {"effective_coordination_number": 4.56, "oxygen_bond_angstrom": 1.996, "share_of_its_oxygens_on_Si": 0.37, "share_of_its_oxygens_on_Hf": 0.7}}, "Si_O_Si_bridges": 40, "oxygens_on_one_Si": 16, "O_O_bonds": 0}, "structure_from_the_learned_potentials": {"cell_angstrom": [10.5, 10.5, 30.0], "elements": "O O O O O O O O O O Si O O Si O Si O Si Si Si O O Si O Si Si O O O O O O O O O Si Si Si Si O O O O Si Si Si Si O O O O O O Si O Si Si Si O Si Si O O O Si O O O O O O O O O Hf O O Hf O O O O Hf Hf O Hf Hf O O O O O O O Hf Hf Hf O O O Hf O O O O Hf O O O O O Hf Hf O O O O Hf O O O Hf Hf O O Hf Hf O O O Hf O Hf O O Hf Hf O Hf O Hf O O O O O O O O Sn O O O Sn Sn O O Ge O O Sn O O O Sn O Ge Sn", "tags": "111111010110011001101100110001111110100000001100101011010100010101000000212212122222111121121111122112211112221212222211212122112222211111212211111111111111111111111111", "positions_angstrom": [[1.653, 5.08, 11.332], [2.737, 6.909, 12.982], [9.534, 10.103, 11.224], [1.358, 0.45, 10.285], [9.634, 4.789, 11.452], [9.189, 2.992, 14.96], [4.453, 9.65, 7.124], [7.83, 7.852, 18.612], [8.537, 1.467, 6.675], [8.465, 7.058, 10.853], [3.015, 5.608, 12.014], [7.376, 3.233, 5.362], [0.946, 4.693, 7.364], [3.734, 2.723, 12.641], [6.011, 0.278, 11.074], [6.876, 3.673, 9.285], [5.668, 2.308, 6.887], [6.084, 0.751, 12.648], [1.648, 2.015, 10.581], [7.638, 4.477, 6.403], [7.42, 4.748, 10.321], [6.995, 2.122, 9.708], [7.037, 1.801, 6.147], [3.736, 7.984, 9.183], [8.255, 7.402, 17.067], [10.412, 10.288, 9.887], [4.227, 7.091, 6.776], [0.634, 2.072, 6.955], [2.06, 8.692, 7.257], [9.855, 10.264, 13.952], [5.213, 2.128, 12.768], [4.046, 5.939, 10.814], [7.468, 1.081, 13.413], [0.56, 2.597, 11.632], [3.029, 6.048, 17.366], [10.15, 5.696, 7.388], [5.058, 9.501, 14.961], [1.544, 3.213, 7.693], [5.978, 0.838, 9.534], [6.539, 0.26, 5.77], [0.088, 8.867, 9.089], [5.784, 6.479, 8.752], [7.687, 3.846, 7.901], [4.573, 2.698, 8.013], [2.553, 0.515, 14.449], [4.817, 7.058, 9.943], [0.469, 8.68, 7.507], [9.09, 5.178, 6.262], [5.636, 7.959, 10.989], [5.279, 3.87, 8.928], [8.067, 8.79, 13.015], [10.352, 9.984, 6.732], [3.112, 2.231, 11.235], [9.54, 9.33, 12.65], [9.738, 0.863, 8.862], [0.486, 4.18, 12.034], [5.798, 6.813, 7.145], [8.823, 5.595, 10.328], [4.536, 1.378, 8.969], [9.944, 0.983, 7.262], [3.575, 8.362, 7.594], [0.235, 8.196, 12.581], [6.461, 5.6, 6.316], [9.569, 6.5, 17.25], [6.073, 9.755, 6.987], [5.399, 9.999, 13.46], [9.519, 5.755, 8.881], [6.605, 8.215, 6.835], [3.15, 3.108, 7.352], [6.627, 10.364, 8.402], [1.504, 2.949, 9.281], [10.481, 7.232, 6.99], [4.648, 1.356, 22.821], [2.421, 9.858, 13.32], [1.145, 8.077, 24.21], [1.143, 9.331, 22.627], [6.84, 6.567, 16.773], [6.394, 5.493, 23.11], [4.145, 10.185, 18.699], [1.148, 6.606, 22.822], [6.394, 4.118, 24.58], [8.141, 9.333, 22.627], [9.895, 5.494, 23.11], [4.647, 2.826, 24.212], [1.224, 8.395, 15.226], [1.219, 3.744, 20.52], [9.88, 1.236, 19.332], [9.949, 5.192, 20.997], [8.145, 6.609, 22.82], [5.483, 1.893, 18.934], [6.35, 2.071, 16.203], [1.148, 4.08, 22.63], [4.628, 7.481, 19.05], [6.253, 0.005, 20.949], [2.825, 6.462, 19.274], [1.101, 9.053, 20.481], [5.08, 0.931, 17.162], [2.897, 1.678, 24.638], [2.894, 4.119, 24.588], [1.244, 0.898, 15.358], [8.267, 3.911, 20.565], [9.89, 1.679, 24.637], [2.897, 6.93, 24.638], [3.438, 2.084, 17.436], [9.752, 7.928, 20.547], [3.498, 4.234, 16.969], [4.767, 4.638, 15.552], [6.394, 9.37, 24.586], [8.145, 1.361, 22.812], [4.645, 6.608, 22.819], [2.79, 10.484, 20.91], [9.892, 0.243, 23.111], [4.789, 3.687, 20.527], [6.394, 6.927, 24.637], [9.895, 6.929, 24.636], [4.651, 9.332, 22.625], [4.642, 4.081, 22.629], [2.894, 0.244, 23.11], [2.87, 7.976, 20.802], [9.95, 2.672, 20.814], [1.144, 1.356, 22.827], [4.541, 9.048, 20.422], [4.646, 8.077, 24.21], [9.963, 10.49, 20.964], [2.895, 9.37, 24.579], [8.145, 2.827, 24.206], [10.252, 9.69, 15.766], [8.176, 2.437, 19.095], [8.145, 4.085, 22.624], [6.4, 1.676, 24.635], [8.144, 8.078, 24.211], [9.893, 4.121, 24.582], [6.397, 0.241, 23.11], [2.984, 5.14, 20.927], [6.562, 2.684, 21.03], [6.339, 6.391, 19.247], [10.038, 6.344, 19.175], [9.297, 0.749, 16.662], [1.145, 2.829, 24.214], [1.752, 3.851, 16.225], [2.896, 5.491, 23.115], [9.89, 9.37, 24.582], [6.32, 5.219, 20.952], [4.826, 4.753, 18.824], [6.611, 6.092, 13.507], [8.144, 5.302, 19.146], [8.024, 0.031, 19.211], [3.674, 4.332, 12.812], [2.843, 2.005, 13.834], [0.613, 2.916, 15.047], [6.057, 9.893, 16.148], [1.13, 5.075, 19.063], [6.399, 7.91, 20.707], [8.067, 9.0, 20.526], [7.065, 7.401, 12.155], [1.034, 2.352, 18.934], [3.062, 2.644, 20.404], [6.862, 1.34, 19.835], [1.174, 7.614, 19.009], [8.647, 8.564, 16.041], [2.658, 1.09, 19.112], [3.787, 0.033, 15.442], [4.644, 7.954, 14.927], [0.992, 10.328, 18.841], [5.655, 6.292, 15.19], [0.728, 4.256, 13.607], [1.699, 8.216, 13.559], [7.98, 1.511, 15.306]]}, "structure_after_r2SCAN": {"cell_angstrom": [10.5, 10.5, 30.0], "elements": "O O O O O O O O O O Si O O Si O Si O Si Si Si O O Si O Si Si O O O O O O O O O Si Si Si Si O O O O Si Si Si Si O O O O O O Si O Si Si Si O Si Si O O O Si O O O O O O O O O Hf O O Hf O O O O Hf Hf O Hf Hf O O O O O O O Hf Hf Hf O O O Hf O O O O Hf O O O O O Hf Hf O O O O Hf O O O Hf Hf O O Hf Hf O O O Hf O Hf O O Hf Hf O Hf O Hf O O O O O O O O Sn O O O Sn Sn O O Ge O O Sn O O O Sn O Ge Sn", "tags": "111111010110011001101100110001111110100000001100101011010100010101000000212212122222111121121111122112211112221212222211212122112222211111212211111111111111111111111111", "positions_angstrom": [[1.708, 5.045, 11.21], [2.726, 6.852, 12.908], [9.594, 10.102, 11.308], [1.355, 0.45, 10.284], [9.666, 4.817, 11.438], [9.418, 2.814, 14.688], [4.453, 9.65, 7.124], [8.172, 7.513, 18.397], [8.537, 1.467, 6.675], [8.494, 7.09, 10.799], [3.044, 5.566, 11.945], [7.376, 3.233, 5.362], [0.946, 4.693, 7.364], [3.795, 2.683, 12.578], [6.004, 0.209, 11.015], [6.876, 3.673, 9.285], [5.668, 2.308, 6.887], [6.164, 0.683, 12.566], [1.662, 2.01, 10.571], [7.638, 4.477, 6.403], [7.432, 4.747, 10.32], [6.987, 2.125, 9.727], [7.037, 1.801, 6.147], [3.736, 7.984, 9.183], [8.465, 7.236, 16.767], [10.405, 10.283, 9.911], [4.227, 7.091, 6.776], [0.634, 2.072, 6.955], [2.06, 8.692, 7.257], [9.82, 10.3, 14.163], [5.234, 2.015, 12.768], [4.102, 5.922, 10.79], [7.604, 1.021, 13.16], [0.608, 2.609, 11.654], [3.245, 5.898, 16.995], [10.15, 5.696, 7.388], [5.153, 9.292, 14.788], [1.544, 3.213, 7.693], [5.978, 0.838, 9.534], [6.539, 0.26, 5.77], [0.088, 8.867, 9.089], [5.784, 6.479, 8.752], [7.687, 3.846, 7.901], [4.573, 2.698, 8.013], [2.67, 0.441, 14.348], [4.83, 7.07, 9.933], [0.469, 8.68, 7.507], [9.09, 5.178, 6.262], [5.642, 7.987, 10.969], [5.279, 3.87, 8.928], [8.133, 8.753, 13.111], [10.352, 9.984, 6.732], [3.145, 2.201, 11.19], [9.578, 9.39, 12.792], [9.738, 0.863, 8.862], [0.532, 4.217, 11.983], [5.798, 6.813, 7.145], [8.826, 5.604, 10.322], [4.536, 1.378, 8.969], [9.944, 0.983, 7.262], [3.575, 8.362, 7.594], [0.257, 8.249, 12.705], [6.461, 5.6, 6.316], [9.636, 6.139, 16.832], [6.073, 9.755, 6.987], [5.576, 9.86, 13.34], [9.519, 5.755, 8.881], [6.605, 8.215, 6.835], [3.15, 3.108, 7.352], [6.627, 10.364, 8.402], [1.504, 2.949, 9.281], [10.481, 7.232, 6.99], [4.689, 1.13, 22.42], [2.505, 9.83, 13.184], [1.187, 7.851, 23.81], [1.184, 9.105, 22.227], [6.947, 6.588, 16.48], [6.435, 5.266, 22.71], [4.228, 9.957, 18.335], [1.189, 6.379, 22.422], [6.435, 3.891, 24.18], [8.183, 9.107, 22.227], [9.936, 5.268, 22.71], [4.688, 2.599, 23.812], [1.452, 8.428, 15.208], [1.279, 3.498, 20.122], [9.853, 1.038, 18.788], [9.991, 4.956, 20.598], [8.186, 6.382, 22.42], [5.502, 1.712, 18.655], [6.677, 1.684, 15.92], [1.19, 3.853, 22.23], [4.719, 7.232, 18.734], [6.202, -0.191, 20.606], [2.864, 6.263, 18.889], [1.151, 8.829, 20.041], [5.289, 0.729, 16.867], [2.938, 1.452, 24.238], [2.936, 3.892, 24.188], [1.418, 0.802, 15.316], [8.316, 3.662, 20.181], [9.932, 1.453, 24.237], [2.938, 6.703, 24.238], [3.608, 1.891, 17.044], [9.893, 7.65, 20.287], [3.702, 4.049, 16.693], [5.048, 4.373, 15.316], [6.436, 9.143, 24.185], [8.187, 1.134, 22.412], [4.686, 6.381, 22.418], [2.728, 10.285, 20.434], [9.934, 0.017, 22.711], [4.851, 3.453, 20.149], [6.435, 6.7, 24.237], [9.936, 6.702, 24.236], [4.692, 9.106, 22.225], [4.684, 3.854, 22.229], [2.936, 0.017, 22.71], [2.907, 7.783, 20.38], [9.995, 2.462, 20.342], [1.185, 1.129, 22.427], [4.629, 8.82, 20.033], [4.688, 7.851, 23.81], [10.008, 10.232, 20.458], [2.937, 9.144, 24.179], [8.186, 2.601, 23.806], [10.708, 9.68, 16.112], [8.141, 2.197, 18.741], [8.186, 3.859, 22.224], [6.441, 1.45, 24.235], [8.185, 7.851, 23.811], [9.935, 3.894, 24.181], [6.439, 0.014, 22.709], [3.051, 4.926, 20.53], [6.611, 2.463, 20.736], [6.45, 6.184, 18.895], [10.066, 6.1, 18.809], [9.51, 0.79, 16.681], [1.186, 2.602, 23.814], [1.862, 3.75, 16.135], [2.937, 5.264, 22.715], [9.931, 9.144, 24.182], [6.367, 5.016, 20.568], [4.941, 4.514, 18.442], [6.738, 6.059, 13.344], [8.189, 5.011, 18.742], [7.966, -0.223, 18.86], [3.722, 4.291, 12.746], [2.87, 1.979, 13.775], [0.817, 2.884, 14.843], [6.122, 9.533, 16.028], [1.202, 4.847, 18.685], [6.524, 7.743, 20.296], [8.239, 8.768, 20.161], [7.116, 7.486, 12.09], [1.118, 2.035, 18.571], [3.125, 2.43, 19.993], [6.879, 1.112, 19.548], [1.194, 7.391, 18.577], [9.038, 8.594, 16.129], [2.758, 0.881, 18.66], [3.952, -0.09, 15.239], [4.649, 7.774, 14.655], [0.954, 9.992, 18.125], [5.699, 6.146, 14.971], [0.862, 4.362, 13.54], [1.794, 8.202, 13.522], [8.351, 1.228, 14.996]]}, "run_times": ["melt and quench of 2 cells with the learned potential PET-MAD, 64 runs (168 atoms): 3,478 to 8,667 s each on 4 vCPUs (AMD EPYC).", "r²SCAN relaxation, 128 runs (168 atoms): 98 to 833 s each on 16 vCPUs (AMD EPYC, Intel Xeon).", "HSE06 single point, 4 runs (168 atoms): 520 to 907 s each on 16 vCPUs (AMD EPYC, Intel Xeon)."]}